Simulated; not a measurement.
{"formula": "TlHCO2", "space_group": "Pnna", "property": "point defect", "of": {"defect": "F on O's site"}, "method": {"name": "r²SCAN supercell at one k-point, searched from several starting structures in PBEsol, corrected for its size, and set against HSE06's band edges", "program": "VASP 6.6.1, with our DFT code for the band edges and the permittivity, and pydefect 0.10.1 for the correction"}, "notes": ["The band edges are HSE06's, by our DFT code, 4.4 eV apart. Aligned by the mean electrostatic potential, HSE06's valence-band top lies 0.42 eV below r²SCAN's, and its conduction-band bottom 0.26 eV above r²SCAN's, whose gap is 3.72 eV with the supercell's settings. These values leave out spin–orbit coupling, which narrows the ground state's gap by 0.26 eV. Unless it is said below, a deep level stays put while those edges move, so its depth changes by that edge's shift.", "Only the nearest neighbours are listed, so longer bonds may be left out.", "The remaining notes are on the crystal's structure and ground state.", "The gap in r²SCAN is typically 20 to 30% too narrow, by our tests.", "With spin–orbit coupling a gap in r²SCAN is usually too narrow, so it needn't be nearer the real one than the gap without."], "caution": "Some of these results are doubtful; see the notes after them.", "structure": {"cell": {"a": 6.759, "b": 7.926, "c": 5.814}, "sites": [["Tl", "4c", 0.25, 0, 0.2364], ["H", "4d", 0.6659, 0.25, 0.25], ["C", "4d", 0.8296, 0.25, 0.25], ["O", "8e", 0.0842, 0.6702, 0.592]], "relaxed_in": "r²SCAN", "starting_structure": "a calculated one from the Materials Project"}, "values": {"stable_charges": null, "transition_levels": null, "formation_energy_with_fermi_level_at_valence_band_top_eV": null, "formation_energy_with_fermi_level_in_mid_gap_eV": null}, "ground_state": {"method": "r²SCAN", "program": "our DFT code", "energy_above_hull_meV_per_atom": 106, "magnetic_order": "none"}, "notes_on_the_results": {"notes": ["Charges from +1 to −3 were calculated, in a supercell of 80 atoms whose images lie 11.6 Å apart. There, at one mean-value k-point, away from Γ, VASP relaxed 19 defect structures with PBEsol, and then, with r²SCAN, the best at each charge that the defect held. A relaxation stops, often at its first step in the second functional, once it is predicted to gain under 4 meV more in the first or 8 meV in the second, and that gain is counted. One that runs out of steps may have up to 50 meV left. The size correction (after Kumagai and Oba) uses a static permittivity of 7 to 23 by axis. Of two sites it is on the one that is lowest at a charge of +1, by 0.00 eV in PBEsol. Its other charges were started only there, and on another site its levels may differ.", "The defect's levels aren't settled, since at a charge of −3 the whole cell rearranged. Started from the same rearrangement, the perfect supercell gains nothing that matters in PBEsol, so the rearrangement is the defect's own, and reaches too far for this cell.", "The study goes on without counting those runs of the defect, so none of the numbers below is settled. That leaves no calculated state at a charge of −3, though one there may be stable. It may lie far lower, so any formation energy below may be far too high, and any charge beyond those that were calculated is a guess. As the Fermi level rises through the gap, the defect's charge goes from +1 to 0, then −1, then −2. (+1/0) lies 2.77 eV above the valence-band top and 1.64 eV below the conduction-band bottom. (0/−1) lies 2.88 eV above the valence-band top and 1.54 eV below the conduction-band bottom. (−1/−2) lies 3.87 eV above the valence-band top and 0.54 eV below the conduction-band bottom. A missing state could only deepen the donor level.", "At a charge of +1, it has 1 C at 1.37 Å, where O had 1 C at 1.26 Å. At a charge of 0, with one unpaired electron and 78% of the atoms' spin on one C and one O, it has 1 C at 1.50 Å, where O had 1 C at 1.26 Å. At a charge of −1, it has 1 H at 2.18 Å, 3 Tl at 2.41 to 2.73 Å and 1 C at 2.73 Å, where O had 1 C at 1.26 Å and 1 Tl at 2.59 Å, and lies 1.0 Å off the site, and one C atom has moved 0.9 Å off its site. At a charge of −2, with one unpaired electron and 70% of the atoms' spin on one C and one O, it has 1 H at 2.13 Å and 3 Tl at 2.41 to 2.61 Å, where O had 1 C at 1.26 Å and 1 Tl at 2.59 Å (of which 1 C is now 3.10 Å away), and lies 1.1 Å off the site, and one C atom has moved 1.2 Å away from the defect's site.", "Formation energy, not settled: 2.04 eV with the Fermi level in mid-gap (−0.17 eV at the valence-band top and 0.52 eV at the conduction-band bottom), with chemical potentials, counted from the elements at 0 K, of −3.39 eV for F and −2.20 eV for O, in equilibrium with elemental C, solid H₂O from the Materials Project, solid Tl₂CO₃ from the Materials Project, solid TlF from the Materials Project and solid TlHCO₃ (structure by analogy). By these energies the crystal can't form from H₂ and O₂ at 1000 K and 1 bar (−0.71 eV for H and −1.10 eV for O), so, of the growths that its competing phases allow, the one that needs the least of those gases is taken, whether or not it is the best. Where the energy is below zero, the defect would form until it had moved the Fermi level. These energies put the crystal 106 meV per atom above its competing phases of other formulas, so it is taken as level with them, which narrows the chemical potentials' range or fixes them.", "At a charge of 0 the defect can capture a hole from the valence-band top, which frees 2.77 eV. Its luminescence isn't settled, since its levels aren't, so these numbers are only for information. The atoms then move, by 7.8 amu^½ Å in mass-weighted distance, and give 1.79 eV to phonons, so the emission peaks at 0.98 eV. Of that relaxation, 0.36 eV is the correction for the cell's size, mostly for the ions' polarisation beyond it. The motion and its forces are only those within the cell. By the forces that set off that motion, the phonons' mean energy is 90 meV, and so the Huang–Rhys factor is 20. That makes the band 0.95 eV wide at half its height in the cold, and 0.97 eV at 300 K. The two states' parabolas cross 0.13 eV up, which is the classical barrier to capture without light. Any error in HSE06's gap passes into these energies.", "At a charge of +1 and −3 at least one starting structure didn't settle, or rearranged the whole cell, and is left out.", "These further numbers aren't settled. A state at a charge of −3 isn't counted, since the whole cell rearranged. If it is counted, then by r²SCAN's own states, at +1, 0, −1, −2 and −3, (−2/−3) lies 0.35 eV below the conduction-band bottom.", "The remaining notes are on the crystal's structure and ground state.", "The crystal's relaxation began in space group Pna2_1 with 20 atoms in the primitive cell, and ended within 0.03 Å of the higher symmetry of space group Pnna."], "on_the_method": {"known_error": "Twenty donors' levels were 0.15 eV from measured ones on average, but the seven deeper than 0.1 eV were 0.4 off and the worst 1.4; formation energies were 0.5 eV off for Schottky and Frenkel pairs, nearly all in halides, and a like calculation of neutral oxygen vacancies was 0.8 eV off."}}, "run_times": {"this_property": ["Our DFT code, r²SCAN single point, 2 runs (20 atoms): 9 s (36 k-points) and 17 s (120 k-points) on 4 vCPUs (AMD EPYC).", "Our DFT code, HSE06 single point (20 atoms, 24 k-points): 33 s on 16 vCPUs (AMD EPYC).", "Our DFT code, r²SCAN single point with band energies (20 atoms, 64 k-points, bands at 4 k-points): 13 s on 4 vCPUs (AMD EPYC).", "Our DFT code, r²SCAN DFPT Γ-point phonons, permittivity and Born charges with their ground state (20 atoms, 36 k-points, further k-points of its own for the field's response): 43 s on 16 vCPUs (AMD EPYC).", "pydefect, finite-size charge corrections, 22 runs: 2 to 4 s each on 4 vCPUs, summing to 59 s.", "Its runs, timed or not, include those on the perfect crystal, and any on an element, but not those behind its hull of competing phases."]}}